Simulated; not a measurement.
{"formula": "AgCoO2", "space_group": "P6_3/mmc", "property": "point defect", "of": {"defect": "interstitial Li"}, "method": {"name": "r²SCAN supercell at one k-point, searched from several starting structures in PBEsol, corrected for its size, and set against HSE06's band edges", "program": "VASP 6.6.1, with our DFT code for the band edges and the permittivity, and pydefect 0.10.1 for the correction"}, "notes": ["Charges from +1 to −1 were calculated, in a supercell of 144 atoms whose images lie 8.6 Å apart. There, at one mean-value k-point, away from Γ, VASP relaxed seven defect structures with PBEsol, and then, with r²SCAN, the best at each charge that the defect held. A relaxation stops, often at its first step in the second functional, once it is predicted to gain under 4 meV more in the first or 8 meV in the second, and that gain is counted. One that runs out of steps may have up to 50 meV left. The size correction (after Kumagai and Oba) uses a static permittivity of 11.2 to 13.1 by axis.", "This method can miss carriers that trap themselves on low-spin Co in its oxides, so it may miss one on Co here, and a shallow level may in truth be deep.", "O₂ is taken as no richer than at 1000 K and 1 bar, and all else is at 0 K.", "The remaining notes are on the crystal's structure and ground state.", "r²SCAN puts Cu's and Ag's filled d levels too high, so such a compound's gap is typically 0.8 to 1.5 eV too narrow, and can close."], "caution": "Some of these results are doubtful; see the notes after them.", "structure": {"cell": {"a": 2.859, "c": 24.565}, "sites": [["Ag", "2a", 0, 0, 0], ["Ag", "2c", "1/3", "2/3", 0.25], ["Co", "4f", "1/3", "2/3", 0.625], ["O", "4e", 0, 0, 0.0861], ["O", "4f", "1/3", "2/3", 0.1639]], "relaxed_in": "r²SCAN", "starting_structure": "a calculated one from the Materials Project"}, "values": {"host_band_gap_eV": 2.76, "stable_charges": [1, 0], "further_charges_may_be_stable": true, "transition_levels": [{"charges": "+1/0", "above_valence_band_eV": null, "below_conduction_band_eV": null}], "formation_energy_with_fermi_level_at_valence_band_top_eV": {"+1": 0.9, "0": null}, "formation_energy_with_fermi_level_in_mid_gap_eV": 2.28, "growth_for_these_energies": {"favours_the_defect": "most", "chemical_potentials_from_elements_at_0_K_eV": {"Li": -3.02}, "in_equilibrium_with": ["elemental Ag", "solid LiCoO₂ from the Materials Project"]}}, "ground_state": {"method": "r²SCAN", "program": "our DFT code", "energy_above_hull_meV_per_atom": 0, "magnetic_order": "none"}, "notes_on_the_results": {"notes": ["Aligned by the mean electrostatic potential, HSE06's valence-band top lies 1.18 eV below r²SCAN's, and its conduction-band bottom 0.53 eV above r²SCAN's, whose gap is 1.04 eV with the supercell's settings. Unless it is said below, a deep level stays put while those edges move, so its depth changes by that edge's shift.", "It isn't clear whether one of its orbitals shifts with a band edge from r²SCAN to HSE06, which leaves its donor level (between 0.06 and 0.47 eV below the conduction-band bottom) unsettled.", "At a charge of +1, it has 3 O at 1.76 to 1.79 Å.", "From its element at 0 K, whatever else that would form, it costs 3.02 eV less.", "At a charge of 0 no state was found that holds the electron tightly, but it may well trap itself on Co, so that charge's energy and levels aren't settled.", "These numbers aren't settled, and are only for information. With the Fermi level at the valence-band top, the formation energy came out at 3.60 eV at a charge of 0. Counted from the valence-band top, the runs put the level (+1/0) at 2.70 eV.", "With the Fermi level at the valence-band top, the formation energy is 7.35 eV at a charge of −1. By these runs that charge is never stable, and in a larger cell the defect may not keep it.", "Only its likeliest places were calculated, so a lower one may have been missed. Only the nearest neighbours are listed, so longer bonds may be left out. The host's Co may turn high-spin beside a defect, which wasn't sought, so lower states may have been missed. HSE06 may make the gap of a non-magnetic compound of Co far too wide, as it does pyrite's by over 1 eV, so levels may lie nearer one edge or both than is given. The edges' error also passes into the formation energies of charged states, and of those with a shallow or localised carrier."], "on_the_method": {"known_error": "This sort of defect wasn't checked systematically, but donors' levels deeper than 0.1 eV were 0.4 eV from measured ones on average, and anion vacancies' 0.6 eV; formation energies were 0.5 eV off for Schottky and Frenkel pairs, nearly all in halides, and a like calculation of neutral oxygen vacancies was 0.8 eV off."}}, "run_times": {"this_property": ["Our DFT code, r²SCAN single point (16 atoms, 64 k-points): 5 s on 4 vCPUs (AMD EPYC).", "Our DFT code, HSE06 single point with band energies (16 atoms, 200 k-points, bands at 4 k-points): 2.2 min on 16 vCPUs (Intel Xeon).", "Our DFT code, r²SCAN single point with band energies (16 atoms, 200 k-points, bands at 4 k-points): 9 s on 4 vCPUs (AMD EPYC).", "Our DFT code, r²SCAN DFPT Γ-point phonons, permittivity and Born charges with their ground state (16 atoms, 242 k-points, further k-points of its own for the field's response): 3.3 min on 16 vCPUs (Intel Xeon).", "pydefect, finite-size charge corrections, 9 runs: 2 to 3 s each on 4 vCPUs, summing to 20 s.", "Its runs, timed or not, include those on the perfect crystal, and any on an element, but not those behind its hull of competing phases."]}}